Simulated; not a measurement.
{"formula": "SrAg2FeF8", "space_group": "P2/m", "property": "band gap and magnetic moments under pressure", "method": {"name": "r²SCAN+U (U = 2.5 eV on Fe), from cells of slightly less and more volume with the shape and atoms relaxed, at 0 K", "program": "dft", "known_error": "In our tests of r²SCAN on nine mostly stiff crystals without moments, the gap's dE/d ln V was on average 1.0 eV from the measured one and its dE/dP 7 meV per GPa, though a soft crystal's error per GPa can be many times that, and those tests say nothing of a magnet's slopes."}, "notes": ["The remaining notes are on the crystal's structure and ground state.", "r²SCAN+U can choose the wrong magnetic order, or give one to a crystal that really has none."], "caution": "Some of these results are doubtful; see the notes after them.", "structure": {"cell": {"a": 4.524, "b": 7.098, "c": 5.365, "beta": 95.77}, "sites": [["Ag", "2i", 0, 0.2602, 0], ["Sr", "1g", 0.5, 0, 0.5], ["Fe", "1h", 0.5, 0.5, 0.5], ["F", "2m", 0.0268, 0, 0.2402], ["F", "2n", 0.1283, 0.5, 0.2758], ["F", "4o", 0.3924, 0.2948, 0.7139]], "relaxed_in": "r²SCAN+U (U = 2.5 eV on Fe)", "starting_structure": "a calculated one from the Alexandria database"}, "values": {"gap_slope_with_pressure_meV_per_GPa": -20.1, "gap_slope_with_log_volume_eV": 0.62, "least_direct_gap_slope_with_log_volume_eV": 0.69, "log_moment_slope_with_log_volume": 0.01, "hydrostatic_bulk_modulus_GPa": 30.9}, "ground_state": {"method": "r²SCAN+U", "program": "dft", "energy_above_hull_meV_per_atom": 59, "band_gap_eV": 0.4, "magnetic_order": "antiferromagnetic"}, "notes_on_the_results": {"notes": ["With 2% less and more volume (steps of 0.02 in ln V), and the shape and atoms relaxed, in the same magnetic order, the pressure changes by +0.72 and −0.52 GPa, which is a bulk modulus of 30.9 GPa. Each 1% of volume changes a by 0.88%, b by −0.09% and c by 0.17%, and the angles too.", "The r²SCAN+U gap changes by −14 meV when squeezed and by +11 meV when stretched, so dE/d ln V is 0.62 eV and dE/dP is −20.1 meV per GPa.", "The least direct gap changes by −13 meV when squeezed and by +14 meV when stretched, so its dE/d ln V is 0.69 eV and its dE/dP is −22.3 meV per GPa.", "The integral of the spin density's size, which is 0.49 μB per atom, changes by −0.02% when squeezed and by 0.00% when stretched, so d ln m/d ln V is 0.01.", "A slope of under 1 eV in the volume is within the method's error, so even its sign is unsure.", "The remaining notes are on the crystal's structure and ground state.", "The crystal has moments on Ag, which has no U, and in our tests on such compounds the gap in r²SCAN+U was typically a third of HSE06's."]}, "run_times": {"this_property": ["r²SCAN+U relaxation in a fixed cell, 9 runs (24 atoms, 120 k-points, spin-polarised): from 26 s to 84 s (both of those: 4 steps) on 16 vCPUs, summing to 6.6 min.", "r²SCAN+U single point with band energies, 3 runs (24 atoms, 120 k-points, spin-polarised): from 31 s to 38 s (both of those: bands at 50 k-points) on 16 vCPUs (Intel Xeon), summing to 1.7 min.", "Together these used 2.2 vCPU-hours."]}}